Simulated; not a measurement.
{"formula": "CaMnB4", "space_group": "Cmmm", "property": "orbital make-up of the electronic states", "method": {"name": "r²SCAN, with Löwdin's projections of the states", "program": "our DFT code", "known_error": "In our tests on 61 crystals, our DFT code and VASP agreed within 0.05 eV on a centre and 1 point on a share nine times in ten, but another choice of orbitals often changes a share by 10 to 60% of itself, and typically moves a centre by 0.1 eV, or by 0.3 for an early metal's d and 0.7 for a metal's p."}, "notes": ["Our DFT code projects the states on free atoms' orbitals, made orthogonal by Löwdin's method, and our own script averages over energy, so counts and shares are approximate.", "A shell's centre is the mean energy of the middle 80% of its filled states, over all its element's atoms, and its marks are the means around their 10% and 90% points. Its count includes its share of the bonds, so a formally empty shell has one too.", "Energies are from the Fermi level, and states are counted down to −12 eV, or −17 for B 2p. A shell may have gaps between its marks, so its centre is a mean and needn't be a level. Weight in a distant band can pull a mark far out, and the centre too.", "Densities of states are of both spins, and are converged to about 5%, except beside narrow peaks and in dips. Those at the Fermi level are averaged over about 0.1 eV, so beside a steep edge they take in its tail.", "The rest of the states lies in shells that aren't named, such as most elements' outer s, or in no orbital, as between the atoms. Most metals' empty p shells aren't projected on, so their neighbours' counts and shares take in part of that weight.", "The empty d shell of Ca is projected on for the shares, and not for the counts.", "The d shell of Ca is wide enough to take in part of the neighbours' states, so its weight at the Fermi level can be too high.", "The remaining notes are on the crystal's structure and ground state.", "r²SCAN can give a metal moments that are too large, or that the real one lacks, and can choose the wrong order."], "structure": {"cell": {"a": 7.324, "b": 9.409, "c": 3.365}, "sites": [["Ca", "4i", 0, 0.1971, 0], ["Mn", "4g", 0.3295, 0, 0], ["B", "4h", 0.1305, 0, 0.5], ["B", "4j", 0, 0.4091, 0.5], ["B", "8q", 0.2213, 0.3439, 0.5]], "relaxed_in": "r²SCAN", "starting_structure": "a calculated one, made by putting other elements into a structure from the Materials Project or the Crystallography Open Database and relaxing it with the learned potential PET-OMat"}, "values": {"filled_shells": {"Mn 3d": {"electrons_per_atom": 5.6, "centre_eV": -3.07, "lower_mark_eV": -5.8, "upper_mark_eV": -1.3}, "B 2p": {"electrons_per_atom": 2.7, "centre_eV": -4.25, "lower_mark_eV": -9.1, "upper_mark_eV": -1.7}}, "states_at_the_fermi_level_per_eV_per_atom": 0.12, "mean_states_per_eV_per_atom_in_ranges_from_the_fermi_level": {"−1.5 to 0 eV": 0.17, "−0.3 to 0 eV": 0.14, "0 to 0.3 eV": 0.17, "0 to 1.5 eV": 0.4}, "shares_at_the_fermi_level_percent": {"Mn 3d": 57, "B 2p": 23, "Ca 3d": 13, "the rest": 7}, "states_at_the_fermi_level_per_eV_per_atom_of_its_element": {"Ca 3d": 0.097, "Mn 3d": 0.42, "B 2p": 0.043}}, "ground_state": {"method": "r²SCAN", "program": "our DFT code", "energy_above_hull_meV_per_atom": 12, "magnetic_order": "antiferromagnetic"}, "notes_on_the_results": {"notes": ["Within 1.5 eV of the Fermi level the density of states, per eV and atom and averaged over about 0.1 eV, is highest (0.74) at +1.05 eV. It stays above half of that from +0.33 to +1.18 eV. Within 1.5 eV of the Fermi level it is lowest (0.060) at −0.60 eV."]}, "run_times": {"this_property": ["Our DFT code, r²SCAN single point with density of states, 2 runs (12 atoms, 396 k-points, 2,880-point k-mesh for the density of states, spin-polarised): 70 to 84 s each on 16 vCPUs (AMD EPYC).", "Of these, the runs added for the analysis of the shells (methods run: r²SCAN) used 19 vCPU-minutes.", "Of these, the runs added for the analysis of the Fermi level (methods run: r²SCAN) used 22 vCPU-minutes.", "A calculation may also rest on runs that weren't added for it."]}}